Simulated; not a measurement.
{"formula": "Sr2Ir2AlSi", "space_group": "P4mm", "property": "Mössbauer parameters", "of": {"nucleus": "193Ir"}, "method": {"name": "r²SCAN", "program": "dft", "known_error": "These runs use's own PAW data, which differ from the ground state's."}, "notes": ["Spin–orbit coupling is left out, which can move the gradients at and beside Ir. In our tests it moved some heavy elements' by next to nothing, and Bi's in Bi₂Se₃ by over half."], "structure": {"cell": {"a": 4.257, "c": 7.854}, "sites": [["Sr", "1a", 0, 0, 0], ["Sr", "1b", 0.5, 0.5, 0.3707], ["Ir", "2c", 0.5, 0, 0.6946], ["Al", "1a", 0, 0, 0.531], ["Si", "1b", 0.5, 0.5, 0.8352]], "relaxed_in": "r²SCAN", "starting_structure": "a calculated one from the Open Quantum Materials Database"}, "values": {"sites": {"Ir": {"isomer_shift_mm_per_s": 0.1, "quadrupole_splitting_mm_per_s": 2.06, "Vzz_1e21_V_per_m2": 13.3, "asymmetry": 0.24, "Vzz_axis": "along c"}}}, "ground_state": {"method": "r²SCAN", "program": "dft", "energy_above_hull_meV_per_atom": null, "magnetic_order": "none"}, "notes_on_the_results": {"notes": ["The parameters are for atoms at rest. Velocities are for the γ ray of 73 keV. The splitting has the sign of eQVzz, for the ground level's tabulated quadrupole moment Q of +751 mb (Stone, IAEA, INDC(NDS)-0833, 2021).", "By Löwdin's projections in the DFT code, Ir's d orbitals hold 8.15 electrons, and dxy + dx²−y² − (dxz + dyz)/2 − dz² is −0.24, with z along the axis of Vzz. These counts move charge from anions to cations, so they compare only between sites with like neighbours, and to about 0.03 electron. A positive imbalance makes Vzz more positive, but uneven p orbitals, which aren't counted, often outweigh it.", "The isomer shift is against Ir metal, from the density at the nucleus by a straight line that is fitted to the measured shifts of 7 sites. So few sites make the known error itself unsure, and five of them are complex ions, which we calculated in salts of our own choice.", "The remaining notes are on the crystal's structure and ground state.", "We don't give the energy above the hull, which is in doubt."]}, "run_times": {"this_property": ["r²SCAN single point with electric field gradients (6 atoms, 2,744 k-points): 2.3 min on 4 vCPUs (Intel Xeon).", "r²SCAN single point with electric field gradients on a coarser k-mesh as a check (6 atoms, 1,280 k-points): 59 s on 4 vCPUs (Intel Xeon).", "r²SCAN single point (6 atoms, 640 k-points): 16 s on 4 vCPUs (AMD EPYC).", "Together these used 14 vCPU-minutes."]}}